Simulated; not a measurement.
{"material": "amorphous In₅₅Ga₄₅ oxide", "nominal_atomic_percent": {"Ga": 18.0, "In": 22.0, "O": 60.0}, "how_its_cells_were_made": "The learned potential PET-MAD-S 1.6 cooled 6 melts of about 100 atoms (starting temperature 3200 to 3600 K) at 70 to 220 K/ps, with its pressure corrected to DFT's, to 45% of their starting temperature, and then to 300 K in a few ps. VASP, in r²SCAN+rVV10 without spin, then relaxed each glass's atoms and volume at 0 K. Springs kept the hot anions from pairing. So fast a quench leaves more disorder than a real glass has, and the composition may really crystallise or unmix.", "cell": "Number 1 of 6. One cell's values scatter about the glass's.", "atoms_in_the_cell": {"Ga": 18, "In": 22, "O": 60}, "structure": {"method": "A learned potential's quench, last relaxed in r²SCAN+rVV10 by our DFT code.", "cubic_cell_side_angstrom": 10.802, "positions_angstrom": {"Ga": [[5.64, 5.01, 4.46], [6.07, 8.0, 4.8], [5.74, 2.84, 1.72], [0.97, 10.75, 10.73], [3.41, 7.77, 10.64], [1.72, 9.52, 6.15], [8.23, 5.06, 1.51], [4.95, 2.61, 9.27], [9.0, 6.17, 8.02], [3.73, 7.54, 6.95], [10.23, 2.88, 10.42], [6.79, 3.87, 7.15], [2.73, 0.85, 4.15], [5.36, 1.14, 6.46], [9.87, 3.47, 7.2], [8.71, 6.12, 4.36], [10.45, 0.95, 5.39], [3.96, 0.03, 1.53]], "In": [[2.52, 4.87, 8.77], [0.64, 6.17, 6.17], [0.39, 5.84, 0.34], [6.14, 5.58, 9.98], [3.49, 5.62, 2.08], [1.53, 8.85, 2.34], [6.74, 10.74, 3.55], [2.22, 2.88, 1.05], [1.86, 1.68, 7.87], [7.2, 0.58, 0.07], [6.47, 8.82, 7.77], [6.15, 8.11, 1.14], [9.2, 8.55, 2.28], [9.46, 0.59, 8.62], [3.03, 3.73, 5.27], [0.31, 3.74, 3.27], [9.17, 8.77, 5.9], [0.86, 8.22, 8.9], [3.78, 10.22, 9.06], [9.62, 0.97, 2.13], [8.62, 8.55, 9.91], [7.84, 2.75, 4.22]], "O": [[7.44, 5.15, 8.33], [4.73, 9.64, 0.31], [3.69, 1.48, 5.63], [3.89, 5.37, 4.1], [4.04, 8.13, 8.75], [9.58, 10.7, 6.59], [5.37, 4.19, 6.04], [9.68, 7.69, 4.13], [0.08, 7.57, 1.54], [2.99, 10.21, 3.02], [9.87, 2.06, 4.04], [2.2, 2.52, 3.59], [4.79, 6.57, 0.5], [0.58, 1.34, 9.55], [10.38, 9.71, 9.62], [7.8, 9.52, 0.92], [3.58, 1.47, 9.02], [0.26, 2.21, 6.58], [1.11, 4.71, 4.89], [6.76, 4.31, 0.75], [9.55, 4.55, 0.32], [9.14, 1.27, 0.04], [8.85, 10.27, 3.48], [6.71, 7.65, 9.8], [5.86, 8.83, 3.15], [3.07, 8.53, 5.55], [7.93, 6.9, 1.61], [0.42, 8.24, 6.76], [1.25, 3.87, 10.15], [2.99, 7.63, 1.71], [9.99, 6.93, 9.54], [0.14, 2.52, 1.49], [5.12, 10.38, 7.42], [6.09, 2.28, 7.82], [1.52, 4.89, 1.91], [2.14, 9.28, 10.29], [9.05, 4.67, 3.24], [9.26, 6.21, 6.09], [2.47, 6.26, 7.19], [4.57, 4.4, 9.24], [7.15, 9.25, 5.58], [2.01, 6.63, 9.94], [2.54, 0.86, 0.69], [8.33, 3.55, 6.12], [10.61, 5.03, 7.82], [4.07, 3.71, 1.41], [7.61, 10.36, 9.04], [9.24, 2.7, 8.74], [8.43, 8.01, 7.76], [6.87, 6.37, 4.3], [0.2, 10.28, 1.58], [6.28, 3.75, 3.32], [1.15, 10.76, 4.89], [5.46, 7.36, 6.44], [6.66, 1.25, 5.16], [7.56, 1.64, 2.29], [5.07, 1.08, 2.53], [2.6, 3.49, 7.27], [1.98, 10.35, 7.76], [5.69, 1.9, 0.01]]}}, "density": {"method": "The volume that VASP's r²SCAN+rVV10 gave after the learned potential's quench.", "known_error": "It was 4% from the measured density (root mean square) in 45 oxide glasses and dense films.", "g_per_cm3": 6.25}, "thermal_conductivity": {"method": "Calculated by the harmonic theory of Allen and Feldman, in r²SCAN+rVV10 without spin, by our plane-wave PAW DFT code. That relaxed the cell's atoms again at its volume, to 0.003 eV/Å, and found its force constants by perturbation theory, at 500 eV and Γ. They were interpolated to 4×4×4 wavevectors, with the long-ranged forces of the Born charges. A mode's diffusivity sums its couplings to the others by the heat flux, and we gave that sum's delta function a Gaussian's standard deviation of 1 meV, which is four spacings of the lower half of the modes. The modes have Bose–Einstein statistics, and the structure is frozen at every temperature. Anharmonicity, the long free paths of sound waves, any electrons' heat and a film's interfaces are left out.", "known_error": "It usually reads low, and it failed its check on films. For about 55 bulk oxide glasses at room temperature, it gave a median 0.8 of the measured value, and 0.65 to 1.1 for eight in ten. About a quarter of those were measured as diffusivities, which we multiplied by our own heat capacities. For 19 oxide and nitride films the median was 0.8 too, but that range was 0.5 to 1.6, and it predicted the changes between one laboratory's films no better than assuming none. In–Zn and In–Ga–Zn oxides read 0.45 to 0.75, and no oxide of Hf or Zr could be checked. Other temperatures are nearly unchecked, and the cold values can be much lower still, as Si₃N₄'s was at 100 K.", "at_300_k_w_per_m_k": 0.808, "along_x_y_and_z_at_300_k_w_per_m_k": [0.753, 0.886, 0.785], "by_temperature_w_per_m_k": {"100 K": 0.459, "150 K": 0.601, "200 K": 0.697, "250 K": 0.762, "300 K": 0.808, "400 K": 0.863, "500 K": 0.893, "600 K": 0.911}}, "dielectric_response": {"method": "Perturbation theory in r²SCAN+rVV10 by our DFT code, on a shifted 2×2×2 mesh, with the ions' part from the harmonic modes at Γ. One soft mode can dominate that part in a cell.", "known_error": "These weren't themselves checked against measurements. In 356 oxide cells both constants were a median 2% above those of a method in VASP, whose static constant erred by about 25% against measured oxides. That one was 1.6 to 1.8 times too high for five of nine films with much La or Zr, and only 0.4 to 0.6 of the four highest measured constants, those of Nb₂O₅, SrTa₂O₆, LaLuO₃ and a bismuth borate.", "electronic_dielectric_constant": 4.15, "static_dielectric_constant": 14.8, "mean_born_charges_e": {"Ga": 2.96, "In": 3.26, "O": -2.08}}, "notes_on_the_results": {"remarks": ["1 of the 6 melts showed Bragg peaks at first, and ended amorphous only when cooled again, faster."]}, "run_times": ["r²SCAN+rVV10 relaxation, perturbation theory with a field and Allen–Feldman sums in our DFT code (100 atoms): 676 s on 16 vCPUs (AMD EPYC)."]}